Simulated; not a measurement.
{"formula": "MgNi4Au", "space_group": "F-43m", "property": "relaxed structure and formation energy", "method": {"name": "r²SCAN", "program": "dft", "known_error": "On magnetic metals in our tests, it missed measured formation enthalpies by 0.08 eV per atom and volumes by 2% on average. Its competing phases and elements may have used any of our builds. Put on one zero, their energies agreed within 0.13 meV per atom in nine of ten, but about one magnetic run in fifty ended in another state."}, "notes": ["A learned potential took the relaxation's first steps, and DFT finished it. No distortion of lower symmetry was looked for, except any that an order of spins or orbitals brings, so the crystal may be unstable against one.", "The values with spin–orbit coupling rest on a further run, with no atom moved and the spins started along c. All the others leave it out.", "The hull is built from a list of measured and predicted phases of these elements, in the same method. Most of those were relaxed by a learned potential and then loosely by DFT, which in a few left the potential's cell as it was.", "In our tests the cohesive energies of 22 transition metals missed by 0.4 eV per atom on average, and a compound carries its elements' errors in proportion.", "The states at the Fermi level are averaged over about 0.1 eV.", "The formation energy is relative to hcp Mg, ferromagnetic fcc Ni and fcc Au.", "Our list of phases has no other structure of this formula, so none was compared."], "caution": "Some of these results are doubtful; see the notes after them.", "structure": {"cell": {"a": 6.725}, "sites": [["Mg", "4a", 0, 0, 0], ["Ni", "16e", 0.6249, 0.6249, 0.6249], ["Au", "4c", 0.25, 0.25, 0.25]], "relaxed_in": "r²SCAN", "before_relaxation": {"source": "a calculated one from the Alexandria database", "space_group": "F-43m", "cell": {"a": 6.797}, "sites": [["Mg", "4a", 0, 0, 0], ["Ni", "16e", 0.625, 0.625, 0.625], ["Au", "4c", 0.25, 0.25, 0.25]]}}, "values": {"formation_energy_eV_per_atom": -0.079, "energy_above_hull_meV_per_atom": 124, "cohesive_energy_eV_per_atom": 4.04, "band_gap_eV": 0.0, "states_at_fermi_level_per_eV_per_atom": 0.69, "unenhanced_sommerfeld_coefficient_mJ_per_K2_per_mol_of_atoms": 1.63, "density_g_per_cm3": 9.96, "volume_Å3_per_atom": 12.67, "magnetic_order": "ferromagnetic", "kind_of_order_is_decided_in_this_method": true, "net_moment_μB_per_formula_unit": 1.75, "formation_energy_with_spin_orbit_eV_per_atom": -0.087, "band_gap_with_spin_orbit_eV": 0.0, "states_at_fermi_level_with_spin_orbit_per_eV_per_atom": 0.7, "dimensions_of_bonding": 3, "is_polar": false, "nearest_neighbours_Å": {"Ni–Ni": 2.38, "Mg–Ni": 2.79, "Ni–Au": 2.79}, "neighbours": {"Mg": "12 Ni at 2.79 Å and 4 Au at 2.91 Å", "Ni": "6 Ni at 2.38 Å, 3 Au at 2.79 Å and 3 Mg at 2.79 Å [icosahedron]", "Au": "12 Ni at 2.79 Å and 4 Mg at 2.91 Å"}, "lowest_mixture_of_other_formulas": [{"formula": "Ni", "share_of_atoms": 0.667}, {"formula": "MgAu", "space_group": "Pm-3m", "share_of_atoms": 0.333, "formation_energy_eV_per_atom": -0.61, "structure_is_from": "the Materials Project"}], "energy_above_that_mixture_meV_per_atom": 124}, "notes_on_the_results": {"notes": ["DFT often gives a metal weak moments that the real one lacks, so this one's may not be real."]}, "run_times": {"relaxation_and_ground_state": ["The learned potential PET-OMat, first guess at the structure, which DFT may not use (6 atoms): 7 s on 4 vCPUs (Intel Xeon).", "r²SCAN single point, 9 runs: from 5 s (6 atoms, 432 k-points, light settings) to 81 s (12 atoms, 256 k-points, spin-polarised, light settings) on 4 vCPUs (Intel Xeon), summing to 4.2 min.", "r²SCAN single point, 3 runs (12 atoms, spin-polarised): from 29 s (864 k-points) to 94 s (256 k-points, light settings) on 16 vCPUs (Intel Xeon), summing to 2.6 min.", "r²SCAN relaxation (6 atoms, 8×8×8 k-mesh, spin-polarised, 5 steps): 20 s on 4 vCPUs (Intel Xeon).", "r²SCAN single point, 3 runs (spin-polarised, light settings): from 5.0 min (6 atoms, 432 k-points) to 5.9 min (12 atoms, 216 k-points) on 4 vCPUs (Intel Xeon), summing to 16 min.", "r²SCAN single point with band energies (6 atoms, 12×12×12 k-mesh, bands at 108 k-points, spin-polarised): 72 s on 4 vCPUs (Intel Xeon).", "r²SCAN single point with density of states (6 atoms, 6×6×6 k-mesh, 12×12×12 k-mesh for the density of states, spin-polarised): 24 s on 4 vCPUs (Intel Xeon).", "r²SCAN+SOC single point with density of states (6 atoms, 6×6×6 k-mesh, 12×12×12 k-mesh for the density of states): 36 s on 16 vCPUs (Intel Xeon).", "Together these used 2.4 vCPU-hours."]}}